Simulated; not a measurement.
{"formula": "Sc2Nb3Ge3", "space_group": "Amm2", "property": "Bader charges", "method": {"name": "r²SCAN, with Bader's analysis of the density", "program": "our DFT code", "known_error": "In our tests on over 100 crystals, our DFT code's and VASP's mean charges of an element differed by 0.01 e in the median, and by about 0.3 e at most, in perchlorates, where our DFT code's match a calculation with all the electrons."}, "notes": ["Sites are numbered by element in the order of the structure's list, and are given only where an element's atoms differ by 0.05 e or more.", "A Bader charge is not an oxidation state: in a salt it's usually smaller, and in an alloy it also counts how the atoms share the space.", "Our own script averages the atoms' charges, and gives any maximum of the density on a bond between two like atoms of a non-metal or metalloid to those atoms.", "Electrons between the atoms, as in an electride, count as an atom's unless the density has a maximum there."], "structure": {"cell": {"a": 5.413, "b": 13.654, "c": 7.782}, "sites": [["Sc", "2a", 0, 0, 0.0026], ["Sc", "2b", 0.5, 0, 0.5], ["Sc", "4d", 0, 0.1269, 0.3752], ["Nb", "4e", 0.5, 0.134, 0.1131], ["Nb", "8f", 0.25, 0.167, 0.7484], ["Ge", "2a", 0, 0, 0.6405], ["Ge", "2b", 0.5, 0, 0.8625], ["Ge", "4d", 0, 0.1949, 0.0528], ["Ge", "4e", 0.5, 0.1928, 0.4401]], "relaxed_in": "r²SCAN", "starting_structure": "a calculated one from the Materials Project"}, "values": {"mean_charges_e": {"Sc": 1.44, "Nb": 0.6, "Ge": -1.57}, "charges_of_unlike_sites_e": {"Nb1": 0.49, "Nb2": 0.66, "Ge1": -1.73, "Ge2": -1.45, "Ge3": -1.59, "Ge4": -1.52}, "mean_basin_volumes_Å3": {"Sc": 12.0, "Nb": 17.5, "Ge": 22.4}}, "ground_state": {"method": "r²SCAN", "program": "our DFT code", "energy_above_hull_meV_per_atom": 17, "magnetic_order": "none"}, "run_times": {"this_property": ["Our DFT code, r²SCAN single point with Bader charges (16 atoms, 320 k-points): 26 s on 16 vCPUs (AMD EPYC)."]}}